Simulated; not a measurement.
{"material": "amorphous Ti₉₂Nb₈ oxide", "nominal_atomic_percent": {"Nb": 2.63, "O": 67.11, "Ti": 30.26}, "how_its_cells_were_made": "The learned potential PET-MAD-S 1.6 cooled 6 melts of about 100 atoms (starting temperature 2900 to 3000 K) at 63 to 67 K/ps, with its pressure corrected to DFT's, to 45% of their starting temperature, and then to 300 K in a few ps. VASP, in r²SCAN+rVV10 without spin, then relaxed each glass's atoms and volume at 0 K. Springs kept the hot anions from pairing. So fast a quench leaves more disorder than a real glass has, and the composition may really crystallise or unmix.", "cell": "Number 6 of 6. One cell's values scatter about the glass's.", "atoms_in_the_cell": {"Nb": 2, "O": 67, "Ti": 31}, "structure": {"method": "A learned potential's quench, last relaxed in r²SCAN+rVV10 by our DFT code.", "cubic_cell_side_angstrom": 10.318, "positions_angstrom": {"Nb": [[6.93, 10.3, 9.77], [9.67, 1.22, 5.77]], "O": [[1.78, 3.15, 10.2], [5.77, 9.87, 5.52], [0.89, 1.93, 5.08], [7.83, 1.48, 5.24], [0.37, 7.74, 3.98], [6.74, 2.95, 7.36], [9.98, 7.99, 7.64], [4.82, 6.21, 1.18], [4.27, 2.66, 8.13], [6.43, 0.49, 3.1], [7.07, 4.38, 10.1], [5.58, 7.45, 3.88], [1.71, 9.1, 8.47], [8.6, 6.06, 4.62], [1.64, 9.68, 2.17], [2.29, 1.24, 8.14], [9.54, 3.13, 9.19], [3.52, 5.89, 4.27], [7.75, 8.43, 4.01], [4.19, 9.56, 7.7], [1.12, 1.97, 2.28], [8.17, 6.71, 9.78], [3.59, 1.17, 5.85], [6.93, 2.96, 1.86], [2.4, 4.11, 2.08], [1.84, 6.25, 1.02], [3.85, 1.48, 2.67], [1.29, 3.35, 7.48], [9.57, 4.11, 1.29], [2.74, 7.52, 2.82], [7.13, 7.45, 6.71], [4.77, 4.37, 2.86], [0.36, 8.07, 0.03], [9.44, 0.7, 3.63], [9.25, 3.15, 6.37], [0.48, 0.65, 10.16], [8.67, 9.39, 9.77], [2.98, 3.29, 4.73], [6.94, 1.86, 9.72], [9.7, 6.61, 1.89], [8.71, 1.42, 1.37], [7.32, 5.58, 2.33], [9.99, 0.78, 7.7], [0.34, 5.74, 6.21], [3.7, 4.54, 6.59], [0.63, 5.5, 9.2], [4.03, 9.6, 3.77], [5.64, 2.65, 4.79], [8.31, 3.48, 3.84], [5.58, 5.2, 8.25], [4.6, 7.32, 6.31], [4.78, 8.75, 1.71], [8.33, 5.19, 7.52], [5.86, 7.72, 8.92], [2.12, 6.82, 7.48], [0.43, 4.58, 3.72], [9.97, 9.57, 5.65], [9.68, 9.12, 2.05], [4.69, 3.39, 0.34], [7.15, 8.73, 1.25], [3.02, 8.62, 0.05], [3.56, 6.48, 9.34], [3.15, 0.91, 0.39], [5.15, 9.93, 9.97], [6.93, 10.09, 7.95], [6.28, 5.01, 5.35], [2.28, 8.34, 5.51]], "Ti": [[0.8, 2.08, 8.92], [10.21, 9.45, 8.69], [3.39, 5.76, 2.35], [4.59, 4.28, 4.72], [3.41, 10.03, 1.92], [8.31, 3.06, 0.28], [0.97, 7.78, 2.13], [9.42, 9.09, 3.96], [6.99, 6.75, 4.99], [2.97, 2.64, 6.83], [3.9, 6.1, 7.49], [0.87, 4.65, 0.51], [6.11, 4.61, 1.5], [3.19, 10.14, 9.03], [8.78, 7.81, 0.7], [7.8, 1.81, 3.11], [7.14, 6.28, 8.33], [4.71, 7.76, 0.03], [4.79, 0.89, 4.6], [7.4, 3.33, 5.78], [3.68, 7.83, 4.56], [10.07, 4.58, 7.43], [1.78, 7.21, 9.31], [9.04, 5.12, 3.13], [0.75, 7.53, 6.18], [1.46, 3.15, 3.71], [3.33, 2.58, 1.18], [5.74, 3.36, 8.85], [6.23, 8.96, 2.9], [5.76, 8.93, 7.03], [0.12, 0.6, 1.67]]}}, "density": {"method": "The volume that VASP's r²SCAN+rVV10 gave after the learned potential's quench.", "known_error": "It was 4% from the measured density (root mean square) in 45 oxide glasses and dense films.", "g_per_cm3": 4.14}, "thermal_conductivity": {"method": "Calculated by the harmonic theory of Allen and Feldman, in r²SCAN+rVV10 without spin, by our plane-wave PAW DFT code. That relaxed the cell's atoms again at its volume, to 0.003 eV/Å, and found its force constants by perturbation theory, at 500 eV and Γ. They were interpolated to 4×4×4 wavevectors, with the long-ranged forces of the Born charges. A mode's diffusivity sums its couplings to the others by the heat flux, and we gave that sum's delta function a Gaussian's standard deviation of 1.2 meV, which is four spacings of the lower half of the modes. The modes have Bose–Einstein statistics, and the structure is frozen at every temperature. Anharmonicity, the long free paths of sound waves, any electrons' heat and a film's interfaces are left out.", "known_error": "It usually reads low, and it failed its check on films. For about 55 bulk oxide glasses at room temperature, it gave a median 0.8 of the measured value, and 0.65 to 1.1 for eight in ten. About a quarter of those were measured as diffusivities, which we multiplied by our own heat capacities. For 19 oxide and nitride films the median was 0.8 too, but that range was 0.5 to 1.6, and it predicted the changes between one laboratory's films no better than assuming none. In–Zn and In–Ga–Zn oxides read 0.45 to 0.75, and no oxide of Hf or Zr could be checked. Other temperatures are nearly unchecked, and the cold values can be much lower still, as Si₃N₄'s was at 100 K.", "at_300_k_w_per_m_k": 1.28, "along_x_y_and_z_at_300_k_w_per_m_k": [1.31, 1.27, 1.26], "by_temperature_w_per_m_k": {"100 K": 0.554, "150 K": 0.831, "200 K": 1.03, "250 K": 1.18, "300 K": 1.28, "400 K": 1.41, "500 K": 1.48, "600 K": 1.52}}, "dielectric_response": {"method": "Perturbation theory in r²SCAN+rVV10 by our DFT code, on a shifted 2×2×2 mesh, with the ions' part from the harmonic modes at Γ. One soft mode can dominate that part in a cell.", "known_error": "These weren't themselves checked against measurements. In 356 oxide cells both constants were a median 2% above those of a method in VASP, whose static constant erred by about 25% against measured oxides. That one was 1.6 to 1.8 times too high for five of nine films with much La or Zr, and only 0.4 to 0.6 of the four highest measured constants, those of Nb₂O₅, SrTa₂O₆, LaLuO₃ and a bismuth borate.", "electronic_dielectric_constant": 5.92, "static_dielectric_constant": 35.7, "mean_born_charges_e": {"Nb": 6.06, "O": -2.72, "Ti": 5.5}}, "run_times": ["r²SCAN+rVV10 relaxation, perturbation theory with a field and Allen–Feldman sums in our DFT code (100 atoms): 433 s on 16 vCPUs (AMD EPYC)."]}